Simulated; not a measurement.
{"formula": "Rb2SrU2O7", "space_group": "I4/mmm", "property": "magnetic ordering temperature, exchange couplings and magnons", "method": {"name": "r²SCAN+U (U = 1 eV on uranium) fit to collinear orders' energies, with a classical Monte Carlo", "program": "The DFT code and UppASD 6.0.2", "known_error": "Our tests had too few crystals with such spins to give its error."}, "notes": ["The couplings are from the energies of collinear orders, with the relaxed crystal held. 13 runs were made, in cells of up to 24 atoms. The k-meshes have 24 to 49 points.", "The Curie–Weiss temperature is much rougher than an ordering temperature, and can have the wrong sign where couplings compete.", "With the same couplings, quantum spins S would have mean-field and Curie–Weiss temperatures (S + 1)/S times as large as these classical ones.", "With a U the couplings and magnons may still be too strong. Classical spins order too low, which can hide that in the temperature.", "The remaining notes are on the crystal's structure and ground state.", "The ground state's moments on uranium are the spins alone, without the orbital moments that spin–orbit coupling brings. The real moments on uranium, and their order, may be quite different, or they may vanish.", "In our tests on UO₂, CeO₂ and CeF₃, the gap in r²SCAN+U was about 1 to 3 eV too narrow (against the measured gaps in Chen and Kaltsoyannis, J. Phys. Chem. C 126, 11426, 2022; Lukens et al., Chemical Science, 2023; and Itoh et al., Journal of Luminescence, 2009).", "With spin–orbit coupling a gap in r²SCAN+U is usually too narrow, so it needn't be nearer the real one than the gap without.", "r²SCAN+U can choose the wrong magnetic order, or give one to a crystal that really has none."], "caution": "Some of these results are doubtful; see the notes after them.", "structure": {"cell": {"a": 4.352, "c": 22.707}, "sites": [["Rb", "4e", 0, 0, 0.1928], ["Sr", "2a", 0, 0, 0], ["U", "4e", 0, 0, 0.4055], ["O", "2b", 0, 0, 0.5], ["O", "4e", 0, 0, 0.3177], ["O", "8g", 0, 0.5, 0.0823]], "relaxed_in": "r²SCAN+U (U = 1 eV on uranium)", "starting_structure": "a calculated one from the Alexandria database"}, "values": {"neel_temperature_K": null}, "ground_state": {"method": "r²SCAN+U", "program": "dft", "energy_above_hull_meV_per_atom": 15, "magnetic_order": "antiferromagnetic"}, "notes_on_the_results": {"notes": ["Because of the f moments of U, none of the figures below is given as a value.", "They are fitted to E = −Σ J e·e over pairs of unit vectors, so a positive J favours parallel spins. There are 6 couplings, out to 7.7 Å, which take in those of longer bonds. The fit misses the energies by 0.00 meV per spin, where those energies span 8.3 meV per spin. The spins are U 1.0 μB, by the orders' net moments. Spin–orbit coupling is left out, and the functional describes the f moments of U badly, so what follows may be far from the truth.", "The chief couplings in meV, each with the first atom's number of such neighbours and how their spins lie: U–U −4.07 (1 at 4.29 Å, opposed), −1.04 (4 at 4.35 Å, opposed), −0.02 (4 at 6.11 Å, parallel), 0.00 (4 at 6.15 Å, parallel), 0.00 (4 at 7.50 Å, opposed), +0.01 (4 at 7.70 Å, half opposed).", "All of one atom's couplings add up to: U +8.17 meV. In such a sum each counts as positive where it favours this order. In the model, parallel spins lie 8.2 meV per spin above this order, with the structure held.", "In the model this order is stable against every small turn, so no spiral, canting or other order lies lower.", "In a classical Monte Carlo (UppASD) it orders at 12 K, against 32 K in mean field. In one direction its order has next to no stiffness, since its layers or chains are hardly coupled or since couplings cancel, and a lone layer or chain of such spins never quite orders. So the Monte Carlo's figure is only an estimate: the temperature at which the order spreads across the finite sample that was simulated, or across one of its layers. Whether and where the real crystal orders would depend on its anisotropy and on quantum fluctuations, which are left out. The Curie–Weiss temperature is −32 K for these classical spins.", "Magnons, by UppASD's linear spin-wave theory without anisotropy: their band is 16 meV wide, and long waves travel at 5.4 km/s in the fastest direction. The long waves' speed in the slowest direction couldn't be settled."]}, "run_times": {"this_property": ["r²SCAN+U single point, 9 runs (spin-polarised): from 29 s (12 atoms, 49 k-points) to 2.4 min (24 atoms, 24 k-points) on 4 vCPUs (Intel Xeon), summing to 11 min.", "r²SCAN+U single point, 4 runs (24 atoms, 36 k-points, spin-polarised): 14 to 71 s each on 16 vCPUs, summing to 2.2 min.", "UppASD, classical Heisenberg Monte Carlo temperature scan with the model's ground state and spin waves (4 spins and 42 couplings per cell, supercells of some thousands of spins): 49 s on 16 vCPUs (AMD EPYC).", "Together these used 94 vCPU-minutes."]}}